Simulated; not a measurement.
{"formula": "Mg2NiGe2", "space_group": "C2/m", "property": "optical response and colour of a metal", "method": {"name": "r²SCAN", "program": "dft", "known_error": "In our tests on 21 metals, its reflectance near 633 nm missed the measured one by 4 percentage points in the median, but by 19 to 28 in copper, TiN and AuAl₂, and in an earlier test by 38 in VN."}, "notes": ["The spectrum is that of independent particles, without local fields or spin–orbit coupling. The free electrons' damping isn't calculated, but taken as 0.1 eV. The transitions between bands are smeared by 0.1 eV, and their lifetimes, which would smooth peaks and dips, are left out.", "A reflectance is a flat surface's at normal incidence, and the colour is that of its mirror reflection in daylight. They and ε are means over polarisations. The film is free-standing and has that mean ε, and the sunlight is AM1.5G. The sphere is far smaller than the wavelength, and a value for a range is a mean over photon energy. The dip is the lowest clear local minimum from 390 to 750 nm, and its place is only rough.", "The lowest plasmon is taken as the first energy at which ε₁ rises through zero with an ε₂ under 2, or under 5 if that zero is sharp. The strongest peak of energy loss can lie far higher. Over 8 eV ε₁ often grazes zero, so the plasmon can be many eV wide, and another zero could have counted. Its energy hasn't been tested against measurement."], "values": {"unscreened_plasma_energy_of_free_electrons_eV": 4.76, "least_unscreened_plasma_energy_over_polarisations_eV": 3.67, "polarisation_of_plasmon_and_onset": "in the direction in which the crystal conducts best", "lowest_plasmon_eV": 15.76, "interband_onset_eV": null, "reflectance_percent": {"450 nm": 53, "550 nm": 49, "633 nm": 47, "650 nm": 48}, "permittivity_at_633_nm": {"ε1": 5.6, "ε2": 19}, "dip_in_reflectance": {"wavelength_nm": 610, "reflectance_percent": 46}, "interband_ε2": {"0.5 eV": 43, "0.75 eV": 26, "1 eV": 17, "1.25 eV": 16, "1.5 eV": 13, "2 eV": 19, "3 eV": 19, "5 eV": 8.5}, "colour_CIELAB": {"L*": 75, "a*": -1, "b*": -4, "C*": 4}, "sunlight_absorbed_by_an_opaque_piece_percent": 44, "daylight_through_a_10_nm_film_percent": 23, "width_of_hyperbolic_range_eV": 0.0, "absorption_of_a_small_sphere_in_water_um2_per_um3": {"400 to 700 nm": 12, "700 to 1350 nm": 7.0}, "mean_interband_ε2_from_800_to_2500_nm": 21}, "structure": {"cell": {"a": 9.656, "b": 4.084, "c": 9.574, "beta": 117.2}, "sites": [["Mg", "4i", 0.0037, 0, 0.3297], ["Mg", "4i", 0.1877, 0, 0.1096], ["Ni", "4i", 0.2776, 0, 0.6482], ["Ge", "4i", 0.3503, 0, 0.4364], ["Ge", "4i", 0.4788, 0, 0.1211]], "relaxed_in": "r²SCAN", "starting_structure": "a calculated one from the Alexandria database"}, "ground_state": {"method": "r²SCAN", "program": "dft", "energy_above_hull_meV_per_atom": 37, "magnetic_order": "none"}, "notes_on_the_results": {"notes": ["The free electrons' plasma energy is 4.76 eV (5.7 along b, 4.7 at 41° from a and 3.7 at 13° from c). The plasmon is given for light polarised in the direction in which the crystal conducts best. That polarisation's ε₁ first rises through zero at 1.90 eV, but with an ε₂ of 8.9 that is too damped to count as a plasmon. The lowest zero that is sharp, or has little loss, is the plasmon at 15.76 eV.", "Up to 8 eV, the mean ε₂ of the transitions between bands has a local peak of 21 at 2.7 eV. For light polarised in the direction in which the crystal conducts best, the ε₂ of the transitions between bands is already over 1 at 0.3 eV, the lowest energy that is looked at, so no onset is given. A clear window, in which it stays under 1 just above the plasmon, is looked for only where the plasmon lies under 5 eV.", "At 633 nm, by axis, ε is 1.4 + 9.0i along b, 4.6 + 23i at 39° from c and 11 + 25i at 12° from a. Depending on the polarisation, the reflectance runs from 38 to 58%, a contrast of 20 points.", "The absorption of a small sphere of it in water has no strong, clear peak between 0.5 and 5 eV, but rises to 60 μm² per μm³ by 5 eV. The sphere's plasmon needs ε₁ near −3.5 and a small ε₂.", "From 2.21 eV to 3.15 eV, ε₁ is negative for one polarisation and positive for another, and that is the widest of several such stretches. But to count as hyperbolic it has to be larger in size than ε₂ in both, and no such range is 0.05 eV wide. Within that stretch it comes nearest at 2.80 eV, where ε is −3.6 + 22i at 12° from c and 2.9 + 17i along b."]}, "run_times": {"this_property": ["r²SCAN single point with independent-particle optics (10 atoms, 450 k-points, 129 bands, k·p interpolation between the k-points): 69 s on 16 vCPUs (AMD EPYC)."]}}